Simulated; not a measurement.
{"formula": "Rb4GaBr7", "space_group": "C2", "property": "refractive index and optical absorption", "method": {"name": "r²SCAN+rVV10 by independent particles, moved to HSE06's gap, without excitons, local fields, phonons or spin–orbit coupling", "program": "dft", "known_error": "In our tests on 54 crystals with direct gaps over 1.2 eV, it missed the refractive index measured below the gap by 3% on average, while Abbe numbers were about a quarter too high, and absorption near the edge was often only half the measured."}, "notes": ["The onsets share the error of HSE06's gap. In our tests on 31 oxides and halides of Zn, Cd, Ga, In, Ge, Sn or Sb, HSE06's gap was nearly always narrower than the measured one, by 0.55 eV on average.", "The remaining notes are on the crystal's structure and ground state.", "The gap of a halide in r²SCAN+rVV10 is typically 25 to 35% too narrow, by our tests."], "caution": "Some of these results are doubtful; see the notes after them.", "values": {"refractive_index_at_long_wavelengths": 1.71, "electronic_permittivity": 2.91, "refractive_index_at_589_nm": 1.74, "birefringence_at_long_wavelengths": 0.006, "birefringence_at_589_nm": 0.003, "abbe_number": 28, "onset_of_direct_absorption_at_1_per_μm_eV": 3.84, "onset_above_band_gap_eV": 0.1, "onset_of_direct_absorption_at_10_per_μm_eV": 4.26, "direct_absorption_at_589_nm_per_μm": 0, "efficiency_of_an_ideal_solar_cell_0.5_μm_thick_by_direct_absorption_percent": 0.3}, "structure": {"cell": {"a": 14.531, "b": 6.832, "c": 10.135, "beta": 118.89}, "sites": [["Rb", "4c", 0.1293, 0, 0.8153], ["Rb", "4c", 0.1446, 0.5075, 0.5046], ["Ga", "2a", 0, 0.5137, 0], ["Br", "2a", 0, 0.1745, 0], ["Br", "4c", 0.1009, 0.5038, 0.8221], ["Br", "4c", 0.1225, 0.0104, 0.4754], ["Br", "4c", 0.1398, 0.6959, 0.1774]], "relaxed_in": "r²SCAN+rVV10", "starting_structure": "a calculated one from the Alexandria database"}, "ground_state": {"method": "r²SCAN+rVV10", "program": "dft", "energy_above_hull_meV_per_atom": 72, "magnetic_order": "none"}, "notes_on_the_results": {"notes": ["Every transition is moved up by 0.76 eV, which makes the least direct gap 3.74 eV, as in HSE06. That is also its band gap.", "The transition across r²SCAN+rVV10's least direct gap, at Γ, is weak: its Kane energy 2|p|²/m is 0.24 eV, as a mean over polarisations. The first transition at that point whose mean Kane energy is 1 eV or more lies 1.71 eV higher.", "Some polarisation reaches 1 per μm at 3.76 eV, and at 4.11 eV all of them do, a spread of 0.35 eV. The first polarisation lies at 23° from a and the last at 4° from a, 18° apart.", "Up to 11 eV, the mean ε₂, smoothed by 0.1 eV, has 5 peaks, of which the lowest in energy and the most prominent are 0.70 at 4.3 eV, 0.73 at 5.9 eV, 6.2 at 7.4 eV and 3.4 at 10.2 eV.", "Spin–orbit coupling, which is left out, narrows the band gap by 0.07 eV, and may move the onsets by as much."]}, "run_times": {"this_property": ["HSE06 single point with band energies (12 atoms, 30 k-points, bands at 4 k-points): 36 s on 16 vCPUs (Intel Xeon).", "r²SCAN+rVV10 single point with independent-particle optics (12 atoms, 45 k-points, 124 bands, k·p interpolation between the k-points): 93 s on 4 vCPUs (Intel Xeon).", "r²SCAN+rVV10 single point with independent-particle optics (12 atoms, 45 k-points, 1 k-point for the optics, 30 empty bands): 90 s on 4 vCPUs (Intel Xeon).", "Together these used 22 vCPU-minutes."]}}